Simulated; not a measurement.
{"formula": "CuAl5S8", "space_group": "F-43m", "property": "second-order optical susceptibility", "method": {"name": "r²SCAN perturbation theory to third order, for the electrons at low frequency with the ions held", "program": "The DFT code, with our own scripts for the figures over directions", "known_error": "In our tests on 17 crystals with gaps over 1.5 eV in r²SCAN, a main entry was typically 15% from the one measured with infrared light and at worst 3 times it, in NaNO₂, and small entries were far rougher."}, "notes": ["The response has local fields but no excitons, and keeps r²SCAN's own gap, which is about 1.8 eV on its k-mesh, though a mesh can miss the band edges.", "d is half of χ⁽²⁾, in Voigt's notation with x, y and z along a, b and c. Symmetry, and Kleinman's at low frequency, gives the entries that aren't listed, and all change sign in the inverted crystal.", "A powder's d is Kurtz and Perry's root mean square over orientations, which ignores phase matching. The largest d is a size, without its sign.", "Copper's filled 3d levels lie too high in r²SCAN, which often makes the gap far too narrow, so the electrons' response may be several times too large.", "A direction in square brackets is a lattice vector's.", "The remaining notes are on the crystal's structure and ground state.", "r²SCAN puts Cu's and Ag's filled d levels too high, so such a compound's gap is typically 0.6 to 1.1 eV too narrow, and can close."], "structure": {"cell": {"a": 9.956}, "sites": [["Cu", "4a", 0, 0, 0], ["Al", "4c", 0.25, 0.25, 0.25], ["Al", "16e", 0.6317, 0.6317, 0.6317], ["S", "16e", 0.3832, 0.3832, 0.3832], ["S", "16e", 0.8683, 0.8683, 0.8683]], "relaxed_in": "r²SCAN", "starting_structure": "a calculated one from the Materials Project"}, "values": {"powder_d_pm_per_V": 5.04, "largest_d_with_pump_and_harmonic_polarised_alike_pm_per_V": 6.88, "light_polarised_for_that_d": "along [111]", "d_pm_per_V": {"d14": 5.96}, "refractive_index": 2.474, "miller_ratio_pm_per_V": 0.038}, "ground_state": {"method": "r²SCAN", "program": "dft", "energy_above_hull_meV_per_atom": 0, "magnetic_order": "none"}, "notes_on_the_results": {"notes": ["Miller's ratio is the powder's d over the cube of the mean linear susceptibility. The run bounds its own numerical error at 0.01 pm/V in an entry of d."]}, "run_times": {"this_property": ["r²SCAN DFPT Raman tensors and χ⁽²⁾ with their ground state (14 atoms, 4×4×4 k-mesh, further k-points of its own for the field's response): 30 s on 16 vCPUs (AMD EPYC)."]}}